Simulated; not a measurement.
{"what": "the Si 2p and O 1s XPS lines at a defect", "defect": "a dangling bond on Si, backed by three Si (a centre of the Pb family)", "place": "1.1 Å into the Si from interface 2, Si(111) under SiO₂", "stack": "SiO₂ on Si(111) (model 2)", "series": ["XPS lines: the dangling bonds of one stack, in a stack of SiO₂ on Si(111) (model 2)"], "model": "The clean cell has 271 atoms and is 11.5 × 13.3 Å in the plane. It repeats 19 Å of Si and 11 Å of amorphous SiO₂, with no vacuum. In the plane the Si has r²SCAN's lattice constant (a = 5.444 Å). The film is one small, fully bonded network of about 2.3 g/cm³, which stands in for the glass. The channel's atoms with one, two and three bonds to O number 7, 0 and 4 at interface 1, and 10, 0 and 1 at interface 2. The cell is one of 48 networks that were annealed by switching bonds under a model of springs, with four H atoms on chosen sorts of site. The learned potential PET-MAD relaxed the lowest, and r²SCAN chose among eight for a low energy, a clean gap, a small field in the channel and a usual density. The cell was aged until 47 anneals and pushes with PET-MAD proposed nothing that r²SCAN put 0.01 eV lower. r²SCAN then relaxed its atoms and its period. A real interface has many local structures, and this is only one.", "method": "XPS binding energies by ΔSCF in VASP 6.6.1, with plane waves to 420 eV and PAW potentials, in the screened hybrid HSE06, the meta-GGA r²SCAN and the GGA PBEsol, each self-consistent. A binding energy is the total energy with one core electron taken from one atom, less the ground state's, with the atoms held. The valence electrons relax about the hole. The hole is spherical and has no spin, and the other core electrons are frozen, so there are no multiplets, spin–orbit splittings, satellites or widths. The structures were relaxed beforehand in our DFT code's HSE06. The runs have the one k-point (¼, ¼, ¼). The electron leaves the cell, and the hole's periodic images are removed by this study's own solution of Komsa and Pasquarello's model, with the layers' calculated optical permittivities. That leaves a lone hole at its nearest interface, with the thick layer on each side going on for ever, and with any layer of under 8.5 Å between them as it is. No layer has free carriers. The defect has the lowest form that a search found near its site, from starts that were built by rule or proposed by learned potentials. It's named as it was built, and its bonds show what it became. Only a few of the added and near atoms have a hole. Most near ones were picked for a bond to an added atom or for the largest change of their potential in our DFT code, so they aren't typical. Each charge has the spin that a search for lower electronic states found in our DFT code, and keeps it with the hole. Of the charges that stayed at the defect, those given are up to three that HSE06 has lowest as the Fermi level crosses the gap of Si, with the one at its top, and the neutral one of a bare O vacancy. None under −4 was tried, and those over +4 only for some impurities and added protons. The defect's own images are removed by that model too, with static permittivities, and its cell is lined up with the clean stack at the far atoms. The PAW files are H, O and Si_GW. VASP's warning from BRMIX comes once, as a charged cell's run starts from neutral atoms' densities, and is harmless there. Where mixing didn't settle, a run went on by direct minimisation, and any error from FEXCP is that first try's.", "known_errors": "Against measurements, this study's HSE06 values (r²SCAN's at metals) were off on average by 0.32 eV (28.4%) in 55 shifts of atoms at interfaces or defects (with the right sign in 50 of the 51 of 0.3 eV or more), 0.33 eV (12.1%) in 16 shifts between layers (with the right sign in 16 of the 16 of 0.3 eV or more) and 0.42 eV (42% of a typical shift of 1 eV) in 38 lines counted from another element's or from a metal's Fermi level. Our marks are 25% with nine right signs in ten for each of the first two groups, and 0.5 eV for the third. By those, the first misses. Without GeO₂'s values, whose miss led us to change Ge's PAW file, the first group was 0.29 eV (26.6%) off, and the first misses. 49 more measured values have no calculated one. A measured peak's assignment to a bonding is itself often inferred, and some were measured on another shell, as Ga's and Ge's 3d. Of the shifts in the first two groups, Si's 36 were 0.20 eV (10.8%) off; O's 12 were 0.50 eV (32.1%) off. As a test of the frozen core, HSE06's shifts between gas molecules were set against all-electron ΔSCF in PySCF: Si 2p was, on average over 5 shifts, 0.26 eV (12%) too large; O 1s was, on average over 15 shifts, 0.02 eV (1%) off. In r²SCAN, a cell of twice the area moved six shifts in three clean stacks by up to 0.04 eV (4% of a shift of 1 eV), and a 4 × 4 mesh of k-points by up to 0.01. A shift between two layers includes this model's interface dipole. Its error can only be judged from the band offsets, which have the functional's own error too. In our DFT code's HSE06 its barrier for holes from Si into amorphous SiO₂, as a mean over its interfaces, is 0.78 eV (17%) under the median of 4 laboratories' measurements. Over this study's defects the size checks average 0.02, 0.03 and 0.07 eV at charges 0, ±1 and ±2 (about 9, 3 and 6% of the initial-state changes), though far-reaching forms have none. At ±3 and ±4, where few have one, the correction for the defect's images averages 0.4 eV (25%). No higher charge has one, so those are the least sure. ", "notes": ["An unpaired electron splits the lines of the atoms that it lies on, and the values are of the mean.", "No value is given where it wasn't run, as r²SCAN's hole had drawn electrons into an empty level. That is so in HSE06 for Si5 in charge +1 and Si5 in charge 0.", "No value is given where the hole pulls an empty level under the filled ones, and draws electrons into it, which sudden photoemission need not do. That is so in r²SCAN and PBEsol for Si5 in charge +1 and Si5 in charge 0.", "A hole and its periodic images can pull an empty level under the filled ones, and the lowest state then has electrons in that level, which sudden photoemission need not put there. Where that happened or was likely, or the run didn't settle, the value is instead that of the state which direct minimisation reaches from the ground state's orbitals, with no empty bands, of which VASP warns. That is so in PBEsol for O193 in charge +1."], "conventions": "A shift is positive where the binding energy is higher, and counts from a layer's mean line in the clean stack: Si 2p from that of the Si and O 1s from that of the amorphous SiO₂. A mean line is that of the layer's regular inner atoms, with their mean initial state and the mean screening of up to three of them. A shift's initial-state part is that of the core's Kohn–Sham level in the ground state, and its final-state part is the rest, which comes from how the hole is screened. Each binding energy is calculated as a difference from the same line in a gas, and put on an absolute scale by the measured Si 2p at 107.3 eV in SiH₄ (as given in Ozaki, arXiv:1607.05544, 2016) and O 1s at 539.9 eV in H₂O (as given in Huang, J. Chem. Theory Comput., 20, 7990, 2024). A shift uses no measured value. The valence edge of Si is its bulk's, at the layer's middle in the clean stack, in each functional's own bands, and a crystal's includes spin–orbit coupling. Its distance from this cell's last filled level is our DFT code's, with r²SCAN's for PBEsol. A measurement from the Fermi level is higher by that level's height over the edge. An IAO charge is an atom's charge in our DFT code's intrinsic atomic orbitals, in HSE06, without the hole. Atoms keep their numbers in the clean stack. A depth counts from the plane that divides two layers, which an interface's own atoms can lie on either side of. Both interfaces are Si(111) under SiO₂. Added atoms follow the last. A change is an atom's binding energy with the defect, less its own in the clean stack. Places in Å count from the defect's centre, with z across the layers. A size check is what a cell of twice the area, relaxed again, would add to a line's initial-state part, going by the potential at that atom in our DFT code's HSE06. The values don't include it.", "mean_lines_of_the_clean_stack": [{"line": "Si 2p", "layer": "Si", "inner_atoms": 96, "of_which_a_hole_counts_in_the_mean": 1, "shift_eV": "the zero", "Si 2p binding energy from the valence edge of Si, eV": {"HSE06": 99.16, "r²SCAN": 99.3, "PBEsol": 99.62}, "standard_deviation_of_their_initial_state_shifts_in_PBEsol_eV": 0.06, "slope_of_the_layer's_initial_state_shifts_along_z_in_PBEsol_eV_per_nm": 0.0, "part of the line that is screening by the other layers, in the continuum model, eV": 0.02}, {"line": "Si 2p", "layer": "amorphous SiO₂", "inner_atoms": 18, "of_which_a_hole_counts_in_the_mean": 3, "shift_eV": {"HSE06": 4.01, "r²SCAN": 4.13, "PBEsol": 3.75}, "Si 2p binding energy from the valence edge of Si, eV": {"HSE06": 103.17, "r²SCAN": 103.43, "PBEsol": 103.37}, "standard_deviation_of_their_initial_state_shifts_in_PBEsol_eV": 0.16, "slope_of_the_layer's_initial_state_shifts_along_z_in_PBEsol_eV_per_nm": -0.19, "part of the line that is screening by the other layers, in the continuum model, eV": -0.22}, {"line": "O 1s", "layer": "amorphous SiO₂", "inner_atoms": 33, "of_which_a_hole_counts_in_the_mean": 3, "shift_eV": "the zero", "O 1s binding energy from the valence edge of Si, eV": {"HSE06": 532.17, "r²SCAN": 532.49, "PBEsol": 532.66}, "standard_deviation_of_their_initial_state_shifts_in_PBEsol_eV": 0.12, "slope_of_the_layer's_initial_state_shifts_along_z_in_PBEsol_eV_per_nm": -0.19, "part of the line that is screening by the other layers, in the continuum model, eV": -0.23}], "the_same_atoms_in_the_clean_stack": [{"atom": "Si5", "place": "1.0 Å into the Si from interface 2", "bonds_angstrom": {"H146": 1.488, "Si14": 2.34, "Si18": 2.346, "Si16": 2.348}, "iao_charge": 0.1, "Si 2p shift, eV": {"HSE06": 0.0, "r²SCAN": 0.02, "PBEsol": -0.04}, "parts_of_PBEsol's_shift_eV": {"initial_state": -0.3, "final_state": 0.26}}, {"atom": "O193", "place": "1.9 Å into the amorphous SiO₂ from interface 2", "bonds_angstrom": {"Si185": 1.602, "Si156": 1.617}, "bond_angles_degrees": [161], "iao_charge": -0.91, "O 1s shift, eV": {"HSE06": -0.46, "r²SCAN": -0.45, "PBEsol": -0.47}, "parts_of_PBEsol's_shift_eV": {"initial_state": 0.05, "final_state": -0.52}}], "with_the_defect": [{"charge": "+1", "net_spin_moment_mu_B": 0, "Fermi levels at which our DFT code's HSE06 has it lowest of the charges that stayed at the defect, in eV over the valence edge of Si where that layer comes nearest, in a gap of 1.13 eV": [0.0, 0.14], "place": "1.5 Å into the Si from interface 2", "atoms_with_a_hole": [{"atom": "Si5", "which": "0.0 Å from the defect's centre", "place": "1.5 Å into the Si from interface 2", "bonds_angstrom": {"Si16": 2.308, "Si18": 2.308, "Si14": 2.31}, "bond_angles_degrees": [118, 119, 119], "iao_charge": 0.27, "size_check_eV": 0.0}, {"atom": "O193", "which": "4.4 Å from the defect's centre", "place": "1.8 Å into the amorphous SiO₂ from interface 2", "bonds_angstrom": {"Si185": 1.603, "Si156": 1.615}, "bond_angles_degrees": [162], "iao_charge": -0.91, "O 1s shift, eV": {"HSE06": -0.09, "r²SCAN": -0.13, "PBEsol": -0.16}, "parts_of_PBEsol's_shift_eV": {"initial_state": 0.37, "final_state": -0.53}, "change_eV": {"HSE06": 0.37, "r²SCAN": 0.33, "PBEsol": 0.31}, "parts_of_PBEsol's_change_eV": {"initial_state": 0.32, "final_state": -0.01}, "size_check_eV": -0.01}], "near_atoms_angstrom": {"Si5": [0.0, 0.0, 0.0], "Si18": [-1.97, -1.18, 0.23], "Si16": [-0.06, 2.29, 0.26], "Si14": [2.0, -1.1, 0.38], "Si30": [-1.93, -1.13, 2.61], "Si28": [-0.03, 2.22, 2.64], "Si26": [1.91, -1.09, 2.73], "Si8": [1.85, -3.33, -0.33], "Si7": [1.92, 3.31, -0.45], "Si2": [-3.83, -0.05, -0.67], "Si1": [-1.85, -3.35, -0.73], "Si6": [3.87, 0.04, -0.54], "O258": [-1.67, 1.07, -3.41], "Si11": [-2.0, 3.36, -0.63], "O218": [1.69, -3.12, -1.94], "Si39": [-1.97, 1.11, 3.36], "Si47": [1.93, 1.15, 3.4], "O193": [0.33, 2.85, -3.31]}, "PBEsol's initial-state changes of the near atoms' lines, with no hole, eV": {"Si5 2p": 1.37, "Si18 2p": 0.57, "Si16 2p": 0.59, "Si14 2p": 0.63, "Si30 2p": 0.45, "Si28 2p": 0.48, "Si26 2p": 0.5, "Si8 2p": 0.38, "Si7 2p": 0.37, "Si2 2p": 0.37, "Si1 2p": 0.38, "Si6 2p": 0.39, "O258 1s": 0.33, "Si11 2p": 0.37, "O218 1s": 0.32, "Si39 2p": 0.32, "Si47 2p": 0.33}}, {"charge": "0", "net_spin_moment_mu_B": 1, "hirshfeld_spins_in_dft's_HSE06": {"Si5": 0.58}, "Fermi levels at which our DFT code's HSE06 has it lowest of the charges that stayed at the defect, in eV over the valence edge of Si where that layer comes nearest, in a gap of 1.13 eV": [0.14, 0.99], "place": "1.1 Å into the Si from interface 2", "atoms_with_a_hole": [{"atom": "Si5", "which": "0.0 Å from the defect's centre", "place": "1.1 Å into the Si from interface 2", "bonds_angstrom": {"Si16": 2.327, "Si18": 2.328, "Si14": 2.328}, "bond_angles_degrees": [111, 112, 112], "iao_charge": -0.01, "size_check_eV": 0.0}, {"atom": "O193", "which": "4.1 Å from the defect's centre", "place": "1.9 Å into the amorphous SiO₂ from interface 2", "bonds_angstrom": {"Si185": 1.601, "Si156": 1.617}, "bond_angles_degrees": [161], "iao_charge": -0.91, "O 1s shift, eV": {"HSE06": -0.47, "r²SCAN": -0.47, "PBEsol": -0.49}, "parts_of_PBEsol's_shift_eV": {"initial_state": 0.04, "final_state": -0.53}, "change_eV": {"HSE06": -0.01, "r²SCAN": -0.01, "PBEsol": -0.02}, "parts_of_PBEsol's_change_eV": {"initial_state": 0.0, "final_state": -0.02}, "size_check_eV": 0.0}], "near_atoms_angstrom": {"Si5": [0.0, 0.0, 0.0], "Si18": [-1.94, -1.14, 0.61], "Si16": [-0.09, 2.23, 0.65], "Si14": [1.92, -1.07, 0.76], "O258": [-1.7, 1.08, -3.06], "Si30": [-1.96, -1.13, 2.97], "Si28": [-0.07, 2.24, 3.0], "Si8": [1.83, -3.3, 0.08], "Si26": [1.89, -1.09, 3.08], "Si7": [1.87, 3.3, -0.05], "Si1": [-1.89, -3.32, -0.32], "Si6": [3.83, 0.01, -0.14], "Si2": [-3.83, -0.06, -0.27], "O218": [1.67, -3.13, -1.54], "Si11": [-2.0, 3.35, -0.22], "H150": [3.25, 0.54, -2.24], "O233": [-1.65, -3.2, -1.96], "O193": [0.3, 2.87, -2.94]}, "PBEsol's initial-state changes of the near atoms' lines, with no hole, eV": {"Si5 2p": 0.18, "Si18 2p": 0.02, "Si16 2p": 0.02, "Si14 2p": 0.06, "O258 1s": 0.01, "Si30 2p": 0.01, "Si28 2p": 0.01, "Si8 2p": 0.01, "Si26 2p": 0.03, "Si7 2p": 0.0, "Si1 2p": 0.0, "Si6 2p": 0.0, "Si2 2p": 0.0, "O218 1s": 0.0, "Si11 2p": 0.0, "O233 1s": 0.01}}, {"charge": "−1", "net_spin_moment_mu_B": 0, "Fermi levels at which our DFT code's HSE06 has it lowest of the charges that stayed at the defect, in eV over the valence edge of Si where that layer comes nearest, in a gap of 1.13 eV": [1.0, 1.13], "place": "0.6 Å into the Si from interface 2", "atoms_with_a_hole": [{"atom": "Si5", "which": "0.0 Å from the defect's centre", "place": "0.6 Å into the Si from interface 2", "bonds_angstrom": {"Si14": 2.36, "Si16": 2.361, "Si18": 2.369}, "bond_angles_degrees": [99, 100, 101], "iao_charge": -0.29, "Si 2p shift, eV": {"HSE06": -1.52, "r²SCAN": -1.48, "PBEsol": -1.32}, "parts_of_PBEsol's_shift_eV": {"initial_state": -1.31, "final_state": -0.01}, "change_eV": {"HSE06": -1.51, "r²SCAN": -1.51, "PBEsol": -1.28}, "parts_of_PBEsol's_change_eV": {"initial_state": -1.02, "final_state": -0.26}, "size_check_eV": 0.01}, {"atom": "O193", "which": "3.9 Å from the defect's centre", "place": "1.9 Å into the amorphous SiO₂ from interface 2", "bonds_angstrom": {"Si185": 1.599, "Si156": 1.618}, "bond_angles_degrees": [159], "iao_charge": -0.91, "O 1s shift, eV": {"HSE06": -0.96, "r²SCAN": -0.94, "PBEsol": -0.9}, "parts_of_PBEsol's_shift_eV": {"initial_state": -0.37, "final_state": -0.53}, "change_eV": {"HSE06": -0.5, "r²SCAN": -0.48, "PBEsol": -0.44}, "parts_of_PBEsol's_change_eV": {"initial_state": -0.42, "final_state": -0.02}, "size_check_eV": 0.01}], "near_atoms_angstrom": {"Si5": [0.0, 0.0, 0.0], "Si14": [1.77, -1.0, 1.2], "Si16": [-0.14, 2.1, 1.08], "Si18": [-1.86, -1.06, 1.02], "O258": [-1.77, 1.09, -2.67], "H150": [3.02, 0.24, -1.78], "O218": [1.61, -3.13, -1.07], "Si8": [1.77, -3.26, 0.55], "Si7": [1.77, 3.28, 0.42], "Si6": [3.75, -0.02, 0.33], "Si1": [-1.93, -3.27, 0.15], "Si2": [-3.84, -0.07, 0.2], "O193": [0.24, 2.92, -2.53], "Si11": [-2.01, 3.32, 0.25], "O233": [-1.72, -3.2, -1.5], "O149": [3.76, -0.17, -1.32], "O211": [-3.71, -0.28, -1.45]}, "PBEsol's initial-state changes of the near atoms' lines, with no hole, eV": {"Si5 2p": -1.02, "Si14 2p": -0.48, "Si16 2p": -0.53, "Si18 2p": -0.47, "O258 1s": -0.39, "O218 1s": -0.34, "Si8 2p": -0.37, "Si7 2p": -0.39, "Si6 2p": -0.37, "Si1 2p": -0.38, "Si2 2p": -0.36, "O193 1s": -0.42, "Si11 2p": -0.38, "O233 1s": -0.34, "O149 1s": -0.31, "O211 1s": -0.34}}], "agreement_of_the_functionals_on_the_changes": {"margin": 0.1, "all methods": {"on_each_atom's_sign": {"agree": 3, "disagree": 0, "too_close_to_tell": 1}, "on_each_pair's_order": {"agree": 6, "disagree": 0}}, "r²SCAN against HSE06": {"on_each_atom's_sign": {"agree": 3, "disagree": 0, "too_close_to_tell": 1}, "on_each_pair's_order": {"agree": 6, "disagree": 0}, "mean_difference": -0.005, "mean_absolute_difference_as_percent_of_the_mean_size": 2.5, "mean_absolute_difference_in_changes_between_atoms_as_percent_of_their_mean_size": 2.9}, "PBEsol against HSE06": {"on_each_atom's_sign": {"agree": 3, "disagree": 0, "too_close_to_tell": 1}, "on_each_pair's_order": {"agree": 6, "disagree": 0}, "mean_difference": 0.055, "mean_absolute_difference_as_percent_of_the_mean_size": 15.1, "mean_absolute_difference_in_changes_between_atoms_as_percent_of_their_mean_size": 15.3}}, "median minutes for one hole on 32 CPUs, with each functional starting from the last one's orbitals": {"PBEsol": 4.8, "r²SCAN": 6.3, "HSE06": 24.9}, "run_times": ["single points of the ground state in VASP, in PBEsol, then r²SCAN, then HSE06, 4 runs (270 to 271 atoms): 2,353 to 5,047 s each on 32 vCPUs (AMD EPYC).", "single points with a core hole in VASP, in PBEsol, then r²SCAN, then HSE06, 13 runs (270 to 271 atoms): 1,876 to 3,896 s each on 32 vCPUs (AMD EPYC, Intel Xeon).", "single points with a core hole in VASP, in PBEsol, then r²SCAN, 2 runs (270 atoms): 1,509 to 4,268 s each on 32 vCPUs (AMD EPYC).", "single points with a core hole and no empty bands in VASP, from PBEsol's ground state, in PBEsol (270 atoms): 462 s on 32 vCPUs (Intel Xeon)."]}